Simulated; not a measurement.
{"formula": "Ba2FeSbS5", "space_group": "Pnma", "property": "lattice thermal conductivity", "of": {"temperature_K": 300}, "method": {"name": "the phonons' Boltzmann equation with three-phonon, four-phonon and isotope scattering but none by spins, and wave-like tunnelling between branches, on forces from r²SCAN+rVV10", "program": "The DFT code, phono3py 4.13 and FourPhonon 1.3, with our own scripts for the force constants", "known_error": "In our test of r²SCAN near 300 K on 44 crystals that are bonded in three dimensions, it lay typically 13% above single crystals' measured values and 50% above polycrystals', and one in ten was off by a factor of 2. None of those was a metal or a magnet, or held hydrogen."}, "notes": ["The conductivity is a mean over directions, for the perfect lattice as it is at 0 K, whether or not that survives to this temperature.", "The force constants were fitted to the forces in 20 randomly displaced supercells, with Born charges found by perturbation theory with PBEsol+U, on the crystal as relaxed in that, with a U of 3.5 eV on Fe.", "The strongest bonds set the cubic forces' share, which says little of a loosely held atom.", "The carriers' medians are weighted by the heat that each mode carries, and that of the free path needn't be the product of the other two. These medians follow whichever modes still carry the heat, so more scattering can raise them.", "Branches are counted from the lowest at each wavevector.", "The phonons' mesh has 125 wavevectors, and a listed mode's share of the heat is that of all its equivalent wavevectors together. The modes nearest Γ also stand for the longer waves that the mesh misses, so their shares, and those of the lowest frequencies, depend on the mesh.", "Tunnelling between branches is in the conductivity, and is left out of the shares of the heat and of the medians.", "An element's sites are numbered in the order in which the structure lists them.", "The heat capacity and the diffusivity too are the vibrations' alone.", "Wavevectors q are in the reciprocal axes of the conventional cell.", "The values leave out spin–orbit coupling.", "The remaining notes are on the crystal's structure and ground state.", "Without a U, the gap in r²SCAN+rVV10 of a compound with moments on an open d shell can be several times too narrow.", "r²SCAN+rVV10 can choose the wrong magnetic order, or give one to a crystal that really has none."], "caution": "Some of these results are doubtful; see the notes after them.", "values": {"conductivity_W_per_m_K": 1.6, "conductivity_by_axis_W_per_m_K": null, "isotopically_pure_conductivity_W_per_m_K": 1.6, "conductivity_in_100_nm_grains_W_per_m_K": 1.1, "frequency_below_which_heat_is_carried_in_100_nm_grains_cm-1": {"50%": 37, "90%": 79}, "percent_of_heat_by_the_lowest_three_branches_in_100_nm_grains": 66, "lattice_thermal_diffusivity_mm2_per_s": 1.1, "isochoric_heat_capacity_MJ_per_m3_K": 1.45, "heat_carriers": {"median_free_path_nm": 30, "median_speed_km_per_s": 2.0, "median_lifetime_ps": 15, "percent_of_heat_capacity_that_carries_half_the_heat": 0.67}, "frequency_below_which_heat_is_carried_cm-1": {"50%": 32, "90%": 64}, "percent_of_heat_by_frequency_cm-1": {"0 to 20": 15, "20 to 30": 29, "30 to 40": 25, "40 to 50": 15, "50 to 60": 5, "60 to 70": 3, "70 to 80": 2, "80 to 90": 1, "90 to 100": 1, "over 100": 4}, "percent_of_heat_by_branch": {"1": 29, "2": 18, "3": 29, "4": 6, "5": 4, "6": 1, "7 to 108": 14}, "modes_that_carry_the_most_heat": [{"branch": 3, "at": "q = (0, 1/5, 0)", "equivalent_wavevectors": 2, "frequency_cm-1": 29, "speed_km_per_s": 3.7, "lifetime_ps": 33, "percent_of_heat": 4.7}, {"branch": 3, "at": "q = (1/5, 0, 0)", "equivalent_wavevectors": 2, "frequency_cm-1": 22, "speed_km_per_s": 3.7, "lifetime_ps": 49, "percent_of_heat": 4.5}, {"branch": 3, "at": "q = (0, 0, 1/5)", "equivalent_wavevectors": 2, "frequency_cm-1": 24, "speed_km_per_s": 3.1, "lifetime_ps": 42, "percent_of_heat": 4.3}, {"branch": 1, "at": "q = (0, 1/5, 1/5)", "equivalent_wavevectors": 4, "frequency_cm-1": 18, "speed_km_per_s": 1.7, "lifetime_ps": 84, "percent_of_heat": 3.8}, {"branch": 3, "at": "q = (1/5, 1/5, 0)", "equivalent_wavevectors": 4, "frequency_cm-1": 33, "speed_km_per_s": 3.4, "lifetime_ps": 20, "percent_of_heat": 3.7}, {"branch": 3, "at": "q = (1/5, 0, 1/5)", "equivalent_wavevectors": 4, "frequency_cm-1": 31, "speed_km_per_s": 3.1, "lifetime_ps": 24, "percent_of_heat": 3.7}, {"branch": 1, "at": "q = (1/5, 1/5, 1/5)", "equivalent_wavevectors": 8, "frequency_cm-1": 21, "speed_km_per_s": 1.8, "lifetime_ps": 37, "percent_of_heat": 3.3}, {"branch": 1, "at": "q = (1/5, 0, 1/5)", "equivalent_wavevectors": 4, "frequency_cm-1": 20, "speed_km_per_s": 2.1, "lifetime_ps": 37, "percent_of_heat": 2.6}], "heat_capacity_weighted_anharmonic_linewidth_percent_of_frequency": 2.5, "cubic_forces_at_classical_thermal_displacements_percent_of_harmonic": 20, "four_phonon_percent_of_heat_carrying_phonons_scattering": 4, "tunnelling_percent_of_conductivity": 9}, "structure": {"cell": {"a": 12.097, "b": 8.847, "c": 8.906}, "sites": [["Ba", "8d", 0.1768, 0.0075, 0.12], ["Fe", "4c", 0.4051, 0.25, 0.3282], ["Sb", "4c", 0.4781, 0.25, 0.9792], ["S", "4c", 0.0063, 0.25, 0.9665], ["S", "4c", 0.2256, 0.25, 0.3841], ["S", "4c", 0.2893, 0.25, 0.8815], ["S", "8d", 0.0543, 0.5489, 0.678]], "relaxed_in": "r²SCAN+rVV10", "starting_structure": "a measured one from the Crystallography Open Database"}, "ground_state": {"method": "r²SCAN+rVV10", "program": "dft", "energy_above_hull_meV_per_atom": 0, "magnetic_order": "antiferromagnetic"}, "notes_on_the_results": {"notes": ["The values by direction aren't settled, since the mesh of phonons is too coarse for them.", "The forces are those of the antiferromagnetic state that was calculated, at 0 K. Its spins then have less symmetry than the crystal, so the fit averages the force constants over their domains, and misses the harmonic forces by 0.6%. Heat that the spins carry is left out, and so is their scattering of phonons. That scattering would lower the lattice's part, above all where the spins are disordered. In our test at 300 K, MnF₂, MnO and MnTe, and NiO and Fe₂O₃ with a U, came out at 0.7 to 1.4 times their measured conductivities, but Cr₂O₃ at 3.4 times.", "The conductivity would be 4% higher without four-phonon scattering, and unchanged in the relaxation-time approximation.", "Our own correction for the longest sound waves, which phono3py's mesh samples poorly, gives 17% of the conductivity.", "The grains' walls are taken to scatter every phonon. The conductivity in grains includes 0.14 W/(m K) of tunnelling, which was calculated again with the walls' scattering added to the modes' widths.", "Tunnelling isn't calculated again for the mean values without four-phonon scattering and with one isotope of each element, but is held at 0.14 W/(m K).", "By the fitted force constants, the lowest optical mode at Γ is 49 cm⁻¹, moving the atoms mostly along b, with 52% of its kinetic energy on Sb, 22% on Ba and 20% on S (15% on S4); and the lowest mode of the waves that double the cell, at q = (1/2, 0, 0), is 27 cm⁻¹, moving the atoms mostly along c, with 46% of its kinetic energy on Ba, 24% on S and 21% on Sb. Under 40 cm⁻¹ the fit can be off by tens of cm⁻¹, and can hide a weak instability. A mode can be low because its atoms are heavy, so these shares needn't show which atom is held most loosely.", "A separate calculation of its harmonic spectrum, by frozen waves, found no imaginary mode at its own wavevectors."]}, "run_times": {"this_property": ["Drawing of randomly displaced supercells: 5 s on 4 vCPUs (AMD EPYC).", "r²SCAN+rVV10 single point, 7 runs (360 atoms, spin-polarised): from 2.0 min (1 k-point) to 6.6 min (2 k-points) on 32 vCPUs, summing to 28 min.", "r²SCAN+rVV10 single point, 17 runs (spin-polarised): from 90 s (216 atoms, 1 k-point) to 5.2 min (216 atoms, 4 k-points) on 16 vCPUs (AMD EPYC), summing to 54 min.", "PBEsol+U single point, 2 runs (72 atoms, spin-polarised): 31 s (9 k-points) and 1.9 min (30 k-points) on 16 vCPUs (AMD EPYC).", "PBEsol+U relaxation (72 atoms, 9 k-points, spin-polarised, 7 steps): 2.1 min on 16 vCPUs (AMD EPYC).", "PBEsol+U single point with band energies, 3 runs (72 atoms, 30 k-points, spin-polarised): from 2.1 min (bands at 15 k-points) to 5.3 min (bands at 49 k-points) on 16 vCPUs (AMD EPYC), summing to 10 min.", "PBEsol+U DFPT permittivity and Born charges with their ground state (72 atoms, 18 k-points, spin-polarised): 6.2 h on 32 vCPUs (Intel Xeon).", "phono3py and FourPhonon, phonon Boltzmann transport with three-phonon scattering and randomly sampled four-phonon processes, after a fit of force constants to given forces (36 atoms, 125 three-phonon q-points): 6.0 min on 16 vCPUs (AMD EPYC).", "Together these used 232 vCPU-hours."]}}